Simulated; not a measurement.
{"step": "HCHO* → HCO* + H*", "covered_by": "Cl*, 6 in the cell, or 5.9 a nm²", "face": "Ru(0001)", "about": "Part of a network of reactions for the thermal atomic layer deposition of Ru on itself. The slab was cut from the crystal at rev-vdW-DF2's lattice (a = 2.711, c = 4.276 Å), and is 6.4 Å thick, with its lowest 50% of atoms held. In rev-vdW-DF2's tests of this slab with Cl, CO and an adatom, a finer k-mesh than the energies' moved an energy of adsorption by up to 0.01 eV (0.5%), a wider cell (where the site was the same) by 0.01 eV (0.6%), and more held layers by 0.07 eV (3.3%), where the percentages are of those energies' mean size.", "method": "Plane-wave PAW DFT in our DFT code. rev-vdW-DF2 made the structures and vibrations, from starts that learned potentials proposed, and r²SCAN+rVV10, optB88-vdW and RPBE are single points on those structures. optB88-vdW is close kin to rev-vdW-DF2, so their agreement shows little. RPBE has no dispersion, so it binds large fragments too weakly, to the slab and to each other. A star marks what is adsorbed. Energies are electronic, with no zero-point energy unless they say so. PET-MAD ran with D3 dispersion. The slab is Ru64, with its lowest 32 atoms held, in a cell of 1.02 nm² by 22.5 Å, with a dipole correction. Its k-mesh is 2×2 shifted for structures and 3×3 shifted for energies, which are extrapolated from a Gaussian smearing of 0.2 eV. Each energy had a search for lower electronic states. rev-vdW-DF2's also tested for a magnet, and the other methods have spin only where it found one. In a bond or a structure the slab's atoms are marked (s) and the layer's (l), and z is from the slab's highest atom under the layer alone. Atoms count as bonded within 1.22 times the sum of their covalent radii plus 0.1 Å, and hollows of different stacking aren't told apart. Wavenumbers are with the slab held still, so by the reduced mass the stretch of a bond to one of its atoms is too low, by up to about half where that atom is much the lighter. The layer is held still too, so the stretch of a heavy atom's bond to one of its light atoms can be several times too low. The layer's copies are spectators, and whatever the equation names is added to them. Every structure has that same count, which stay whole on the slab but are arranged anew, and its energy is taken against the layer alone, as its own search arranged it, which needn't be the lowest way. What is added can squeeze the spectators into the rest of a small cell, which can cost more than on a wide face at this coverage. Only a metal atom that is added, bare or in a complex, may bond to spectators, and not if one of its ligands is their like. Any other bond to one counts as another species, and so as another step. Whether such a layer would form, or last at a process's temperature, isn't tested here. Each reactant and product is at its lowest found, in a cell of its own with the whole layer.", "the_layer_alone_in_rev-vdW-DF2": {"copies_by_their_bonds": {"Cl to 3 Ru": 4, "Cl to 2 Ru": 2}}, "search": "The learned potential PET-MAD began 18 scans and 40 guesses with the bonds half made, tried tops in 80 further arrangements of the spectators, and refined the lowest. DFT tried 3 of its lowest paths, and a lower one may exist. Moves between sites, of the spectators too, are taken to be faster than the step.", "known_errors": ["Against 15 barriers of small molecules on Ru, Rh, Ir and NiAl, derived from measurements (three are those of functionals that match molecular beams, one of them RPBE), the mean absolute error was 0.41 eV (46% of the mean size) in rev-vdW-DF2, 0.50 (55%) in r²SCAN+rVV10, 0.35 (39%) in optB88-vdW and 0.16 (18%) in RPBE. On average rev-vdW-DF2 put the 7 from the gas 0.56 eV (77%) too low, the 5 splittings on the surface 0.29 eV (31%) too low and the 3 recombinations 0.28 eV (22%) too high. In rev-vdW-DF2, 29 differences between them of over 0.2 eV (0.87 on average) were 58% off, and 86% had the right sign. So rev-vdW-DF2 missed our pass mark (0.2 eV and 25%, with differences under 50% off and 85% right in sign). RPBE met it. Trends between faces are barely tested. No measured case had a halogen, a precursor or a large ligand, or was on Mo or a silicide.", "That check is of clean faces. Among spectators only two values were checked, water's binding among O on Ru and CO's barrier to burning among O on Rh (with 0.44 of a layer, against the measured 0.5), and the mean absolute error was 0.18 eV (20% of the mean size) in rev-vdW-DF2, 0.33 (37%) in r²SCAN+rVV10, 0.18 (21%) in optB88-vdW and 0.27 (30%) in RPBE. These are too few for a pass.", "A lower arrangement may exist. A fragment that is no step's reactant has seldom had such a start.", "Of 161 random states and tops on covered faces, a search twice as long from another seed found one lower by over 0.1 eV for 29 (18%), by 1.12 eV at most, and only a higher one for 25. It found one for 1 of the 2 that had none.", "In 14 random cases with no spin in the narrower cells, VASP's r²SCAN+rVV10 gave the saddles' heights over their two ends within 0.008 eV of this program's on average (1.0% of their mean size), and 0.04 eV at worst."], "outcome": "The top is a saddle that was converged on DFT's forces, with a negative curvature along its mode. DFT relaxations from its two sides gave the structures before and after it. Those could stop at 0.05 eV/Å, so either may be a shelf and no true minimum.", "top_above_the_reactants_eV": {"covered": {"rev-vdW-DF2": 0.14, "r²SCAN+rVV10": 0.11, "optB88-vdW": 0.24, "RPBE": 0.17, "range": "0.13 eV, 79% of their mean size (0.13 eV without RPBE)"}, "clean": {"rev-vdW-DF2": 0.13, "r²SCAN+rVV10": 0.1, "optB88-vdW": 0.21, "RPBE": 0.14}}, "top_above_the_free_molecule_eV": {"covered": {"rev-vdW-DF2": -0.72, "r²SCAN+rVV10": -0.88, "optB88-vdW": -0.67, "RPBE": 0.2, "range": "1.08 eV, 175% of their mean size (0.21 eV without RPBE)", "signs": "differ, but only by RPBE's"}, "clean": {"rev-vdW-DF2": -1.27, "r²SCAN+rVV10": -1.51, "optB88-vdW": -1.15, "RPBE": -0.45}}, "top_above_the_products_eV": {"covered": {"rev-vdW-DF2": 0.7, "r²SCAN+rVV10": 0.76, "optB88-vdW": 0.68, "RPBE": 0.68, "range": "0.08 eV, 11% of their mean size (0.08 eV without RPBE)"}, "clean": {"rev-vdW-DF2": 0.55, "r²SCAN+rVV10": 0.6, "optB88-vdW": 0.54, "RPBE": 0.51}}, "reaction_energy_eV": {"covered": {"rev-vdW-DF2": -0.56, "r²SCAN+rVV10": -0.65, "optB88-vdW": -0.44, "RPBE": -0.51, "range": "0.21 eV, 39% of their mean size (0.21 eV without RPBE)", "signs": "agree"}, "clean": {"rev-vdW-DF2": -0.42, "r²SCAN+rVV10": -0.5, "optB88-vdW": -0.33, "RPBE": -0.37}}, "rise_of_the_top_from_the_clean_face_eV": {"rev-vdW-DF2": 0.55, "r²SCAN+rVV10": 0.63, "optB88-vdW": 0.48, "RPBE": 0.65, "range": "0.17 eV, 29% of their mean size (0.15 eV without RPBE)", "signs": "agree"}, "rates": {"about": "By transition-state theory, at kT/h over the highest in free energy of the top and the two sides, with no tunnelling, diffusion or count of equivalent paths. Where two fragments meet, a constant is per site, and is to be multiplied by both coverages. The adsorbate's atoms vibrate harmonically on a rigid slab, with imaginary modes and those under 50 cm⁻¹ raised to that, which understates the entropy of what is loosely bound. They leave out the layer's own vibrations and the entropy of its arrangements.", "°C": [200, 300, 400], "forward": {"rev-vdW-DF2_zero_point_change_to_the_top_eV": -0.14, "rev-vdW-DF2_prefactor_over_the_top_at_300_°C_per_s": "1.5e+13", "log10_rate_constant_per_s": {"rev-vdW-DF2": [13.0, 13.1, 13.1], "r²SCAN+rVV10": [13.0, 13.1, 13.1], "optB88-vdW": [12.1, 12.3, 12.5], "RPBE": [12.8, 12.9, 13.0], "range": [0.9, 0.8, 0.6], "range_without_RPBE": [0.9, 0.8, 0.6]}}, "backward": {"rev-vdW-DF2_zero_point_change_to_the_top_eV": -0.01, "rev-vdW-DF2_prefactor_over_the_top_at_300_°C_per_s": "1.5e+13", "log10_rate_constant_per_s": {"rev-vdW-DF2": [5.7, 7.0, 8.0], "r²SCAN+rVV10": [4.7, 6.2, 7.3], "optB88-vdW": [6.0, 7.3, 8.2], "RPBE": [6.0, 7.3, 8.2], "range": [1.3, 1.1, 0.9], "range_without_RPBE": [1.3, 1.1, 0.9]}}, "from_the_gas": {"about": "Of an ideal gas that is trapped at every collision, and then either leaves or takes this step, on 15 sites a nm². It assumes a free way to where the path begins, which may be a ready hole in the layer, so the real chance may be orders of magnitude lower.", "collisions_per_site_and_s_at_10_Pa": [15000.0, 13000.0, 12000.0], "log10_chance_per_collision_if_the_way_in_is_free": {"rev-vdW-DF2": [0.0, 0.0, 0.0], "r²SCAN+rVV10": [0.0, 0.0, 0.0], "optB88-vdW": [0.0, 0.0, 0.0], "RPBE": [-5.8, -5.4, -5.1], "range": [5.8, 5.4, 5.1], "range_without_RPBE": [0.0, 0.0, 0.0]}}}, "in_rev-vdW-DF2": {"apart": {"HCHO*": "C to 1 Ru; O to 2 Ru", "HCO*": "C to 3 Ru; O to 1 Ru", "H*": "H to 3 Ru"}, "along_the_path": {"before": {"eV_against_the_top_on_the_structures_mesh": -0.04, "parting_C1–H2_Å": 1.24, "bonded": "C to 2 Ru; H to 1 Ru; O to 1 Ru"}, "top": {"eV_against_the_top_on_the_structures_mesh": 0.0, "parting_C1–H2_Å": 1.48, "bonded": "C to 2 Ru; H to 1 Ru; O to 1 Ru"}, "after": {"eV_against_the_top_on_the_structures_mesh": -0.4, "parting_C1–H2_Å": 2.57, "bonded": "C to 1 Ru; H to 3 Ru; O to 1 Ru"}}, "at_the_top": {"bonds_to_the_slab_Å": {"C1–Ru(s)": [2.13, 2.3], "H2–Ru(s)": [1.68], "O4–Ru(s)": [2.07]}, "own_bonds_Å": {"C1–H3": 1.11, "C1–O4": 1.3}, "bader_charge_e": -0.49, "bader_charges_e": {"C1": 0.47, "H2": -0.04, "H3": 0.08, "O4": -1.01}, "work_function_eV": {"the_layer_alone": 5.26, "with_it": 5.33}, "wavenumbers_cm-1": "574i 158 186 262 370 535 657 949 1210 1234 1807 2917", "to_the_nearest_spectators_Å": ["O4–Cl(l) 3.22", "C1–Cl(l) 3.25", "O4–Cl(l) 3.30"], "structure_Å": "C1 0.00 0.00 1.74; H2 -1.44 -0.33 1.70; H3 0.23 -0.68 2.58; O4 0.22 1.27 1.97; Ru(s) -1.20 -0.44 0.04; Ru(s) 1.51 -0.46 0.07; Ru(s) 0.17 1.90 0.00; Cl(l) 2.75 3.26 1.96; Cl(l) 2.98 -1.28 1.94; Cl(l) -2.29 3.42 1.96"}}, "doubts": ["The barrier to getting through the layer from the gas has no estimate here, and may be what limits this step.", "Some of these results are doubtful; see the notes after them."], "notes_on_the_results": {"doubts": ["In rev-vdW-DF2 2 of 5 starts of HCO* on the clean face didn't stay as they were. The lowest of those became CO* + H*, 1.00 eV below the given state, which may be short-lived."]}, "run_times": ["a search for a fragment's layers with the learned potential PET-MAD (77 atoms): 969 s on 16 vCPUs (AMD EPYC).", "anneals by molecular dynamics, and relaxations with a learned potential, and not DFT (70 atoms): 92 s on one shared H100.", "relaxations with a learned potential, and not DFT (70 atoms): 1 s on one shared H100.", "rev-vdW-DF2 relaxation of a slab in our DFT code, 4 runs (70 atoms): 33 to 39 s each on 16 vCPUs (AMD EPYC).", "rev-vdW-DF2 single point on a slab in our DFT code, with a search for lower electronic states, 3 runs (70 to 74 atoms): 41 to 320 s each on 16 vCPUs (AMD EPYC, Intel Xeon).", "a search for a fragment's poses with the learned potential PET-MAD (68 atoms): 86 s on 16 vCPUs (AMD EPYC).", "a search for a step's saddles with the learned potential PET-MAD, 2 runs (68 to 74 atoms): 425 to 713 s each on 16 vCPUs (AMD EPYC, Intel Xeon).", "a search for a fragment's poses among spectators with the learned potential PET-MAD (74 atoms): 245 s on 16 vCPUs (AMD EPYC).", "rev-vdW-DF2 search for a saddle and its ends in our DFT code, with the learned potential PET-MAD choosing the steps (74 atoms): 857 s on 16 vCPUs (AMD EPYC).", "r²SCAN+rVV10 single point on a slab in our DFT code, with a search for lower electronic states, 2 runs (70 to 74 atoms): 159 to 169 s each on 16 vCPUs (AMD EPYC, Intel Xeon).", "optB88-vdW single point on a slab in our DFT code, with a search for lower electronic states, 2 runs (70 to 74 atoms): 43 to 63 s each on 16 vCPUs (AMD EPYC).", "RPBE single point on a slab in our DFT code, with a search for lower electronic states, 2 runs (70 to 74 atoms): 26 to 42 s each on 16 vCPUs (AMD EPYC).", "rev-vdW-DF2 force constants of an adsorbate by finite differences in our DFT code (74 atoms): 362 s on 16 vCPUs (Intel Xeon)."]}